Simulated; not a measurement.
{"property": "hyperfine couplings of a paramagnetic defect, as ESR and ENDOR would see them", "host": "zircon, ZrSiO₄", "formula": "ZrSiO4", "defect": "Y on a site of Zr next to Y on a site of Zr", "symbol": "Y_Zr–Y_Zr", "charge": 0, "spin_S": "1", "method": "Every coupling is calculated by DFT, and not measured, in the plane-wave PAW program VASP 6.6.1 (a patched build), with the tensors as in Szász, Hornos, Marsman and Gali (Phys. Rev. B 88, 075202). Each is under its method's name: the screened hybrid HSE06; DD-PBE0, an unscreened hybrid with a share of 1/ε∞ = 0.257 of exact exchange (with ε∞ from r²SCAN in our DFT code); the meta-GGA r²SCAN; or the GGA PBEsol. With less exact exchange a trapped carrier tends to spread further. The cell has 180 sites, on r²SCAN's lattice from our DFT code, with the Γ point alone, a cutoff of 400 eV and the PAW files O, Si_GW, Y_sv and Zr_sv_GW. The starting structure and the spin came from an earlier search over sites, shapes and spins, in r²SCAN and HSE06 in our DFT code. HSE06 relaxed it at that spin, aiming at forces under 0.05 eV/Å. Each method was then made self-consistent at that one structure and spin, from HSE06's orbitals. The contact term includes VASP's perturbative term for the core's polarisation at O, which VASP finds with a GGA's potential in every method. It leaves out the frozen core's polarisation at Si, Y and Zr. No zero-field splitting is given, since this method can't give one for spins on heavier atoms or on separate anions. The calculation is scalar-relativistic, with no spin–orbit coupling, and so has no g shift and no orbital term. It has no vibrations either. Nuclear spins, moments and abundances are from EasySpin's table, after Stone (IAEA INDC(NDS)-0658 and 0650).", "lab_check": "For nuclei other than transition-metal guests' own, the method passed its check against 73 measured couplings of 45 centres: HSE06's median error in a coupling's size was 7%, with 65 within 30%. DD-PBE0's was 7%, r²SCAN's 10% and PBEsol's 19%. HSE06's median error in 16 measured quadrupole couplings' sizes was 8%, and 58 of 71 centres had the point group of their source's model. Signs weren't checked, and many of the measured values were read from abstracts or from others' tables. Another 8 measured centres have no finished calculation.", "known_error": "In tests in HSE06 on a few centres, the largest coupling of the atom with the most spin changed by up to 7% in a cell twice as large (5 centres, in SiC, AlN, Si₃N₄ and HfO₂), by up to 3% with a higher cutoff and finer grids (9 centres), and by under 1% when relaxed further (10). In the first two of those tests, weaker couplings changed by up to 11% and 6%. All of those were at the Γ point. For five more centres in smaller cells of InGaZnO₄, In₂O₃ and ZnO, three of them at a mean-value point, the higher cutoff and finer grids changed none by over 4%. In narrower gaps the spin reaches further, and the errors are larger: for Se⁺ in Si, in PBEsol, 512 sites on a mesh changed the nearest Si's coupling by about 20%, and a weaker one by over a factor of two. Each PAW file was tested on a few small radicals or free ions, against all-electron X2C in PySCF in the same functional, with the coupling's operator by our own code. Each isotope below has VASP's error in a for the worst test with s-like spin, and for the worst with pure p or d spin, whose a comes from polarisation alone, where there was such a test. Those errors are percentages of the all-electron HSE06 value, and a positive one lies on the side away from zero. With p or d spin, much of r²SCAN's and PBEsol's difference from HSE06 in a is this error in the core's treatment, so b and the atoms' spins compare the functionals more fairly. The field gradients weren't tested in that way. Quadrupole couplings of B, Zn, Ga, Ge and In may be somewhat off. Searching 61 defects again, with three times the random moves, found a lower state at 7 of their 183 stable charges (4%).", "definitions": "Couplings are for H = S·A·I, with the state's whole spin S, and include the sign of the isotope's magnetic moment. The isotropic part a is the contact term. The axial part b is half of the dipolar principal value of largest size, so an axial tensor has a + 2b along its axis and a − b across it. At g = 2, 28.0 MHz splits a line by 1 mT. Vzz is the electric field gradient's principal value of largest size, and η is |Vxx − Vyy|/|Vzz|. In the methods other than HSE06, b and Vzz are from the principal values whose axes lie nearest to HSE06's. An atom's spin is the net spin, in electrons, of all the space that is nearer to it than to any other atom, so a vacancy's is shared among its neighbours. The parts by angular momentum are those within its PAW sphere, which misses much of a diffuse orbital and can take in some of a neighbour's. Places are in Å from the defect's middle. They and the axes are in the Cartesian frame of the primitive cell below. A small v is a vacancy.", "notes": ["Another state, with Sz = 0, was relaxed too, and in HSE06 lies 0.01 eV above this one, which is too close to tell which is the ground state. That one has opposed spins, and so is a mixture of spin states, whose own energies usually lie further apart.", "A small a of Zr is rough, and wasn't used in finding the point group. The couplings were calculated with VASP's fine grid doubled. "], "structure_in_HSE06": {"in_words": "One Y lies on an 8-fold site of Zr, with 8 O at 2.14 to 2.47 Å. One Y lies on an 8-fold site of Zr, with 8 O at 2.14 to 2.47 Å. Those two atoms are 3.96 Å apart.", "atoms_as_element_x_y_z_spin": ["Y -1.81 0.00 -0.80 -0.01", "Y 1.81 0.00 0.80 -0.01", "O -3.92 0.00 -1.15 0.00", "O 3.92 0.00 1.15 0.00", "O -1.60 -2.16 -0.32 0.03", "O 1.60 2.16 0.32 0.03", "O 1.59 -2.15 0.31 0.03", "O -1.59 2.15 -0.31 0.03", "O 1.65 -1.25 2.75 0.02", "O -1.65 1.25 -2.75 0.02", "O 1.66 1.26 2.75 0.02", "O -1.66 -1.26 -2.75 0.02", "O 3.00 0.00 -1.25 0.02", "O -3.00 0.00 1.25 0.02", "O 0.50 -0.01 -1.30 0.79", "O -0.50 0.01 1.30 0.79", "Si 1.65 0.00 3.78 0.00", "Si -1.65 0.00 -3.78 0.00"]}, "spin_on_all_atoms_by_element": {"HSE06": {"O": 2.06, "Si": -0.03, "Y": -0.02, "Zr": -0.01}, "DD-PBE0": {"O": 2.06, "Si": -0.03, "Y": -0.02, "Zr": -0.01}, "r²SCAN": {"O": 2.08, "Si": -0.04, "Y": -0.02, "Zr": -0.02}, "PBEsol": {"O": 2.07, "Si": -0.03, "Y": -0.01, "Zr": -0.02}}, "isotopes": {"⁸⁹Y": {"I": "1/2", "γ/2π_MHz/T": -2.095, "natural_abundance_percent": 100.0, "tests_on_radicals": {"with pure d spin": "none", "with s-like spin": {"all_electron_a_in_HSE06_MHz": -782, "VASP's_error_percent": {"HSE06": 3, "r²SCAN": 4, "PBEsol": 3}}, "VASP's_error_in_b_in_HSE06_percent": 8}}, "¹⁷O": {"I": "5/2", "γ/2π_MHz/T": -5.774, "Q_barn": -0.0256, "natural_abundance_percent": 0.038, "tests_on_radicals": {"with s-like spin": {"all_electron_a_in_HSE06_MHz": -275, "VASP's_error_percent": {"HSE06": 3, "r²SCAN": 15, "PBEsol": 6}}, "with pure p spin": {"all_electron_a_in_HSE06_MHz": -58.8, "VASP's_error_percent": {"HSE06": 5, "r²SCAN": 69, "PBEsol": 19}}, "VASP's_error_in_b_in_HSE06_percent": 2}}, "²⁹Si": {"I": "1/2", "γ/2π_MHz/T": -8.465, "natural_abundance_percent": 4.6832, "tests_on_radicals": {"with s-like spin": {"all_electron_a_in_HSE06_MHz": -416, "VASP's_error_percent": {"HSE06": 1, "r²SCAN": -5, "PBEsol": 2}}, "with pure p spin": {"all_electron_a_in_HSE06_MHz": -145, "VASP's_error_percent": {"HSE06": 3, "r²SCAN": -15, "PBEsol": 8}}, "VASP's_error_in_b_in_HSE06_percent": -1}}, "⁹¹Zr": {"I": "5/2", "γ/2π_MHz/T": -3.975, "Q_barn": -0.176, "natural_abundance_percent": 11.22, "tests_on_radicals": {"with pure d spin": {"all_electron_a_in_HSE06_MHz": 241, "VASP's_error_percent": {"HSE06": 16, "r²SCAN": 58}}, "with s-like spin": {"all_electron_a_in_HSE06_MHz": -255, "VASP's_error_percent": {"HSE06": -12, "r²SCAN": -9, "PBEsol": -10}}, "VASP's_error_in_b_in_HSE06_percent": 0}}}, "about_the_shells": "No symmetry was imposed on the runs. The approximate point group has those of the crystal's operations that keep the nearby atoms within 0.07 Å (0.2 Å in a flexible network, if its bonds match), and the main spins and their couplings within 15%, in HSE06 or on a mesh if one was run. Spins and tensors are averaged over it, since the supercell and its k-point often have less symmetry than the defect. Where they split like nuclei by more than that, the group found is too low. A shell is the nuclei of one element that lie about as far from the defect's middle and whose principal values match within about 5% of the largest, by symmetry or by chance. Its values are their mean, and its place, neighbours and axis are those of one of them. Only the defect's own atoms, those with the most spin and the most strongly coupled are given, and none that lies nearly as close to the defect's image in the next cell. The values are for one frozen structure, whose spin can be gathered on fewer atoms than ESR finds. A real centre that hops or tunnels between like distortions shows their average, and one on another of the host's sites may differ.", "approximate_point_group": "C2h", "shells": [{"nucleus": "⁸⁹Y", "count": 2, "role": "the defect's own", "place_Å": "-1.81 0.00 -0.80", "from_the_nearest_atom_with_the_most_spin_Å": 2.37, "neighbours": "8 O at 2.14 to 2.47 Å", "spin_on_each_atom": {"HSE06": -0.01, "DD-PBE0": -0.01, "r²SCAN": -0.01, "PBEsol": -0.008}, "spin_in_its_sphere_in_HSE06": {"s": -0.001, "p": -0.006, "d": -0.012, "f": -0.001}, "isotropic_a_MHz": {"HSE06": 3.32, "DD-PBE0": 3.34, "r²SCAN": 3.22, "PBEsol": 2.34}, "axial_b_MHz": {"HSE06": 0.08, "DD-PBE0": 0.09, "r²SCAN": 0.13, "PBEsol": 0.1}, "principal_values_in_HSE06_MHz": [3.49, 3.24, 3.23], "axis_of_b_in_HSE06": "0.99 0.00 0.13"}, {"nucleus": "¹⁷O", "count": 2, "role": "the one with the most spin in HSE06", "place_Å": "-0.50 0.01 1.30", "neighbours": "1 Si at 1.69 Å and 2 Y at 2.37 to 2.47 Å", "spin_on_each_atom": {"HSE06": 0.787, "DD-PBE0": 0.799, "r²SCAN": 0.609, "PBEsol": 0.471}, "spin_in_its_sphere_in_HSE06": {"s": 0.011, "p": 0.631}, "isotropic_a_MHz": {"HSE06": -22.0, "DD-PBE0": -22.3, "r²SCAN": -35.0, "PBEsol": -8.1}, "core's_part_of_a_in_HSE06_MHz": 49.7, "axial_b_MHz": {"HSE06": -59.3, "DD-PBE0": -60.2, "r²SCAN": -46.3, "PBEsol": -34.7}, "principal_values_in_HSE06_MHz": [-141, 37.7, 36.9], "axis_of_b_in_HSE06": "0.00 1.00 0.00", "quadrupole_coupling_eQVzz/h_MHz": {"HSE06": -13.5, "DD-PBE0": -13.7, "r²SCAN": -9.88, "PBEsol": -6.76}, "η_in_HSE06": 0.46}, {"nucleus": "²⁹Si", "count": 2, "place_Å": "1.84 -0.01 -2.33", "from_the_nearest_atom_with_the_most_spin_Å": 1.69, "neighbours": "4 O at 1.59 to 1.69 Å", "spin_on_each_atom": {"HSE06": -0.013, "DD-PBE0": -0.013, "r²SCAN": -0.014, "PBEsol": -0.008}, "spin_in_its_sphere_in_HSE06": {"s": -0.003, "p": -0.01, "d": -0.002}, "isotropic_a_MHz": {"HSE06": 14.4, "DD-PBE0": 14.5, "r²SCAN": 13.7, "PBEsol": 10.6}, "axial_b_MHz": {"HSE06": -0.6, "DD-PBE0": -0.61, "r²SCAN": -0.42, "PBEsol": -0.31}, "principal_values_in_HSE06_MHz": [15.5, 14.6, 13.2]}, {"nucleus": "¹⁷O", "count": 4, "place_Å": "1.70 -1.24 -3.34", "from_the_nearest_atom_with_the_most_spin_Å": 2.67, "neighbours": "1 Si at 1.60 Å and 2 Zr at 2.15 to 2.30 Å", "spin_on_each_atom": {"HSE06": 0.044, "DD-PBE0": 0.043, "r²SCAN": 0.056, "PBEsol": 0.058}, "spin_in_its_sphere_in_HSE06": {"s": 0.001, "p": 0.04}, "isotropic_a_MHz": {"HSE06": -1.31, "DD-PBE0": -1.26, "r²SCAN": -2.61, "PBEsol": -0.74}, "core's_part_of_a_in_HSE06_MHz": 3.33, "axial_b_MHz": {"HSE06": -4.11, "DD-PBE0": -3.99, "r²SCAN": -4.82, "PBEsol": -4.66}, "principal_values_in_HSE06_MHz": [-9.52, 2.85, 2.75], "axis_of_b_in_HSE06": "0.76 0.00 -0.65", "quadrupole_coupling_eQVzz/h_MHz": {"HSE06": -2.47, "DD-PBE0": -2.5, "r²SCAN": -2.03, "PBEsol": -1.85}, "η_in_HSE06": 0.98}, {"nucleus": "¹⁷O", "count": 4, "place_Å": "-1.60 -2.16 -0.32", "from_the_nearest_atom_with_the_most_spin_Å": 2.92, "neighbours": "1 Si at 1.61 Å, 1 Y at 2.22 Å and 1 Zr at 2.25 Å", "spin_on_each_atom": {"HSE06": 0.034, "DD-PBE0": 0.033, "r²SCAN": 0.045, "PBEsol": 0.046}, "spin_in_its_sphere_in_HSE06": {"s": 0.001, "p": 0.032}, "isotropic_a_MHz": {"HSE06": -2.8, "DD-PBE0": -2.78, "r²SCAN": -3.46, "PBEsol": -1.55}, "core's_part_of_a_in_HSE06_MHz": 2.53, "axial_b_MHz": {"HSE06": -2.95, "DD-PBE0": -2.85, "r²SCAN": -3.71, "PBEsol": -3.49}, "principal_values_in_HSE06_MHz": [-8.69, 0.46, -0.15], "axis_of_b_in_HSE06": "0.63 0.65 0.43", "quadrupole_coupling_eQVzz/h_MHz": {"HSE06": 2.38, "DD-PBE0": 2.36, "r²SCAN": 2.13, "PBEsol": 2.0}, "η_in_HSE06": 0.93}, {"nucleus": "²⁹Si", "count": 4, "place_Å": "-1.64 3.36 0.75", "from_the_nearest_atom_with_the_most_spin_Å": 3.58, "neighbours": "4 O at 1.61 to 1.63 Å", "spin_on_each_atom": {"HSE06": -0.001, "DD-PBE0": 0.0, "r²SCAN": -0.001, "PBEsol": -0.001}, "isotropic_a_MHz": {"HSE06": 0.81, "DD-PBE0": 0.77, "r²SCAN": 1.3, "PBEsol": 1.27}, "axial_b_MHz": {"HSE06": -0.18, "DD-PBE0": -0.18, "r²SCAN": -0.14, "PBEsol": -0.11}, "principal_values_in_HSE06_MHz": [1.03, 0.94, 0.45], "axis_of_b_in_HSE06": "-0.37 0.92 0.10"}, {"nucleus": "²⁹Si", "count": 2, "place_Å": "1.65 0.00 3.78", "from_the_nearest_atom_with_the_most_spin_Å": 3.28, "neighbours": "4 O at 1.62 to 1.63 Å", "spin_on_each_atom": {"HSE06": -0.001, "DD-PBE0": -0.001, "r²SCAN": -0.002, "PBEsol": -0.002}, "isotropic_a_MHz": {"HSE06": 0.79, "DD-PBE0": 0.73, "r²SCAN": 1.85, "PBEsol": 2.04}, "axial_b_MHz": {"HSE06": -0.18, "DD-PBE0": -0.19, "r²SCAN": -0.15, "PBEsol": -0.12}, "principal_values_in_HSE06_MHz": [1.0, 0.94, 0.42], "axis_of_b_in_HSE06": "0.54 0.00 0.84"}, {"nucleus": "⁹¹Zr", "count": 2, "place_Å": "-1.65 0.01 5.28", "from_the_nearest_atom_with_the_most_spin_Å": 4.15, "neighbours": "8 O at 2.12 to 2.31 Å", "spin_on_each_atom": {"HSE06": 0.0, "DD-PBE0": 0.0, "r²SCAN": -0.001, "PBEsol": -0.001}, "isotropic_a_MHz": {"HSE06": 0.75, "DD-PBE0": 0.74, "r²SCAN": 0.56, "PBEsol": 0.76}, "axial_b_MHz": {"HSE06": -0.12, "DD-PBE0": -0.12, "r²SCAN": -0.13, "PBEsol": -0.12}, "principal_values_in_HSE06_MHz": [0.94, 0.79, 0.51], "axis_of_b_in_HSE06": "0.00 1.00 0.00", "quadrupole_coupling_eQVzz/h_MHz": {"HSE06": -24.1, "DD-PBE0": -24.2, "r²SCAN": -23.9, "PBEsol": -23.2}, "η_in_HSE06": 0.11}], "agreement_between_methods": {"about": "Each is against HSE06. The overlap is 1 − Σ|s − s′|/Σ(|s| + |s′|) over all atoms, and is 1 where their spins are the same. The counts and the mean are over the shells above that have a principal value of 5 MHz or more in HSE06, and the mean is of the changes' sizes, in the principal value whose axis lies nearest to that of HSE06's largest. DD-PBE0 has nearly HSE06's share of exact exchange in this host, so their agreement is little test.", "DD-PBE0": {"overlap_of_the_atoms'_spins": 0.99, "shells_with_the_same_sign_of_a": "4 of 4", "same_strongest_shell": true, "mean_change_in_the_largest_principal_value_percent": 2}, "r²SCAN": {"overlap_of_the_atoms'_spins": 0.82, "shells_with_the_same_sign_of_a": "4 of 4", "same_strongest_shell": true, "mean_change_in_the_largest_principal_value_percent": 17}, "PBEsol": {"overlap_of_the_atoms'_spins": 0.69, "shells_with_the_same_sign_of_a": "4 of 4", "same_strongest_shell": true, "mean_change_in_the_largest_principal_value_percent": 20}}, "host_crystal": {"space_group": "I4_1/amd", "primitive_cell_Å": ["3.3114 3.3114 2.9940", "-3.3114 -3.3114 2.9940", "3.3114 -3.3114 -2.9940"], "supercell_matrix": [[-3, -2, -2], [2, 0, -1], [0, -1, 2]], "nearest_image_Å": 13.8}, "run_times": ["a rough start in PBEsol or PBEsol+U, an HSE06 relaxation, and the couplings in HSE06 and then in the three other methods, in VASP (180 atoms): 19,822 s on 16 vCPUs (AMD EPYC).", "a rough start in PBEsol or PBEsol+U and an HSE06 relaxation of the other state, in VASP (180 atoms): 9,279 s on 16 vCPUs (Intel Xeon)."]}